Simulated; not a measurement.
{"film": "hydrogenated amorphous silicon carbonitride (SiCN:H) with 39% H", "gas": "NO", "method": "Plane-wave PAW DFT in VASP 6.6.1, at Γ, in fixed periodic cells with one neutral molecule or atom of the gas. The learned potential PET-MAD-S 1.6, with D3, proposed the sites and paths, and chose the optimiser's steps. It knows no spin, so it was shown N₂ in place of NO. The search can therefore miss places where NO takes an electron from the film or reacts with it. Any structure here was then relaxed on r²SCAN+rVV10's own forces, with a cutoff of 400 eV and VASP's standard PAW datasets for most non-metals. Those settings also gave the vibrations, and leave multiple bonds such as N₂'s about 1% too long. Energies are single points at those structures, with more accurate datasets and a cutoff of 600 eV, in r²SCAN+rVV10, rev-vdW-DF2, PBE0-D3(BJ) and r²SCAN. The last lacks long-range dispersion, and any of them may prefer another site or path than the first's. NO is held in its doublet, and DFT tried it both ways round at each proposed place. Energies have no zero-point or thermal term, unless they say so.", "cells": "The film is modelled by 5 periodic cells, with no surface, which were chosen from 12 for a low energy and a wide gap. Each was built from chosen groups, with no dangling bond, by Wooten, Winer and Weaire's bond switching on our own rough springs, at a chosen 1.9 g/cm³, so its chemistry is assumed, and a deposited film has more defects. The learned potential PET-MAD-S 1.6 then relaxed each, with or without a brief anneal, and kept whichever of 50 or more local disturbances lowered it, and r²SCAN+rVV10 relaxed it to zero stress. This case tried 5 of them, with their atoms relaxed again in VASP.", "check_against_measurements": "This case has no verdict of its own. r²SCAN+rVV10's medians, with zero-point energy, were compared with measurements by marks that were set beforehand. For He, Ne, H₂, O₂, Ar and N₂ in plain, melt-quenched amorphous SiO₂ they're 0.07 eV from silica glass's heats of solution on average, and five bind too strongly. That passes the mark of 0.1 eV, but is 64% of their mean size, so it shows little more than that they're small. SiO₂ of ordinary density that was built by bond switching does the same.", "known_errors": "These are in r²SCAN+rVV10, with percentages of the values' mean size. A case's cells scatter by 0.12 eV (33%) on average, as a standard deviation, so a median of five is itself rough. In cells of 22 films, nearly all of light elements, eight k-points, relaxing at the final settings, or single points in a second code (our DFT code) each moved the value by at most 0.006 eV (under 2%) on average, as did eight copies of the cell with one molecule, in the learned potential. A harder search from another seed found a site more than 0.05 eV lower in 1 of 30 cells, by 0.38 eV (57% of that one).", "film_alone": {"atoms_in_a_cell": {"Si": 36, "N": 22, "C": 28, "H": 54}, "density_g_per_cm3": 1.9, "median_gap_at_Γ_eV": {"r²SCAN+rVV10": 3.89, "rev-vdW-DF2": 3.31, "PBE0-D3(BJ)": 5.46, "r²SCAN": 3.99}}, "definitions": "A cell's energy of solution is that of moving one molecule or atom from the vacuum to the lowest site found in that cell, and is negative where it binds. The gas has to stay whole, with no new covalent bond, though it may bind to a metal's ion, and H₂O, NH₃, HF and H₂ to any cation. The potential relaxed it from dozens of starts in each cell, and r²SCAN+rVV10 from the lowest few of those. A real film also has rare sites that cells so small lack, which could hold the first of a gas more tightly. The gas's vibrations are harmonic, with the film held. One whose force constant is negative or under 0.05 eV/Å² is listed as soft, and is raised to that wherever it's used. The film's strain energy is that of its atoms as they stand, with the gas taken away, minus the relaxed film's. Two of the film's atoms count as bonded up to 0.33 Å beyond their covalent radii's sum, but not a metal to a metal, Si or Ge, nor two cations that only share an edge. A bond is listed as broken or made only if their distance also changes by more than 0.5 Å.", "cells_with_a_value": 5, "free_gas_in_r²SCAN+rVV10": {"bonds_Å": [1.165], "wavenumbers_per_cm": [1990]}, "median_energy_of_solution_eV": {"r²SCAN+rVV10": -0.3, "rev-vdW-DF2": -0.31, "PBE0-D3(BJ)": -0.25, "r²SCAN": -0.12}, "methods_with_dispersion_agree": {"on_the_sign": true, "spread_eV": 0.06, "as_a_percent_of_r²SCAN+rVV10's": 20}, "r²SCAN+rVV10's_median_with_the_gas's_zero-point_energy_eV": -0.28, "by_cell": {"cell 1": {"energy_above_the_free_gas_eV": {"r²SCAN+rVV10": -0.3, "rev-vdW-DF2": -0.31, "PBE0-D3(BJ)": -0.25, "r²SCAN": -0.12}, "r²SCAN+rVV10": {"zero-point_energy_above_the_free_gas's_eV": 0.02, "gas's_wavenumbers_per_cm": [30, 40, 70, 80, 140, 1950], "gas's_bonds_Å": [1.168], "nearest_contacts_Å": "N···H 2.39, O···H 2.63, O···H 2.87, N···H 2.95, N···H 2.95, N···H 3.02", "gas's_Bader_charge": -0.04, "gas's_share_of_its_free_spin": 0.99, "from_its_centre_to_the_untouched_film's_nearest_atom_Å": 2.64, "film's_largest_move_Å": "H 0.06", "film's_strain_energy_eV": 0.0, "film's_bonds_changed": "none", "gas's_atoms_from_its_centre_Å": "N 0.27 0.20 0.53; O -0.23 -0.17 -0.46", "film's_atoms_within_4_Å_of_that_centre": "H 2.63 -0.16 0.43; H -1.20 -2.41 0.51; H 1.85 0.86 -2.14; H 0.65 2.94 -0.49; H 2.52 -2.07 0.38; H 1.97 2.65 0.97; H 2.17 -0.86 -2.54; C 2.63 0.10 -2.26; H -0.51 -3.20 -1.29; H 0.26 2.74 -2.19; H 2.11 1.05 2.66; Si 3.61 -0.06 -0.70; H -3.30 1.02 1.37; C -1.44 -3.21 1.24; H 1.57 -3.09 1.40; H -0.87 -2.94 2.14; C 0.39 3.50 -1.39; H -3.91 0.27 -0.13; C 2.30 -3.12 0.59; H -3.02 -1.29 2.19"}}, "cell 2": {"energy_above_the_free_gas_eV": {"r²SCAN+rVV10": -0.36, "rev-vdW-DF2": -0.34, "PBE0-D3(BJ)": -0.29, "r²SCAN": -0.14}, "r²SCAN+rVV10": {"zero-point_energy_above_the_free_gas's_eV": 0.02, "gas's_wavenumbers_per_cm": ["soft", 60, 90, 90, 140, 1960], "gas's_bonds_Å": [1.167], "nearest_contacts_Å": "N···H 2.51, N···H 2.62, N···H 2.73, O···H 2.74, O···H 2.77, O···H 2.80", "gas's_Bader_charge": -0.05, "gas's_share_of_its_free_spin": 0.97, "from_its_centre_to_the_untouched_film's_nearest_atom_Å": 2.8, "film's_largest_move_Å": "H 0.07", "film's_strain_energy_eV": 0.0, "film's_bonds_changed": "none", "gas's_atoms_from_its_centre_Å": "N -0.35 -0.47 0.20; O 0.31 0.41 -0.17", "film's_atoms_within_4_Å_of_that_centre": "H 2.59 -1.09 -0.28; H 0.87 -0.95 -2.53; H -1.93 2.02 0.87; H -1.70 -2.25 -0.94; H -3.04 0.22 -0.23; H 3.01 0.50 -0.89; H -2.18 -1.01 2.16; H -0.65 3.14 0.38; H -1.75 -2.58 0.89; H 0.17 -1.65 2.85; N 1.22 -2.99 0.93; C 3.41 -0.38 -0.38; C 0.55 -1.90 -2.95; C -1.64 3.08 0.86; H 3.72 -0.07 0.63; H -1.81 -0.55 -3.40; C -2.21 -2.73 -1.78; Si 1.16 -2.72 2.62; Si -1.33 -1.95 -3.22"}}, "cell 3": {"energy_above_the_free_gas_eV": {"r²SCAN+rVV10": -0.28, "rev-vdW-DF2": -0.24, "PBE0-D3(BJ)": -0.19, "r²SCAN": -0.05}, "r²SCAN+rVV10": {"zero-point_energy_above_the_free_gas's_eV": 0.03, "gas's_wavenumbers_per_cm": [70, 90, 110, 150, 200, 1920], "gas's_bonds_Å": [1.171], "nearest_contacts_Å": "N···H 2.27, O···H 2.31, N···H 2.42, N···H 2.72, N···N 2.74, O···H 2.83", "gas's_Bader_charge": -0.07, "gas's_share_of_its_free_spin": 0.97, "from_its_centre_to_the_untouched_film's_nearest_atom_Å": 2.31, "film's_largest_move_Å": "H 0.13", "film's_strain_energy_eV": 0.02, "film's_bonds_changed": "none", "gas's_atoms_from_its_centre_Å": "N -0.11 0.11 -0.60; O 0.10 -0.10 0.53", "film's_atoms_within_4_Å_of_that_centre": "H 0.66 2.24 -0.49; H -2.20 -1.06 -0.29; H 0.56 -2.48 -1.07; H 0.54 -0.21 2.79; N 2.11 -0.54 -2.07; H -1.97 -0.18 2.46; H 1.58 2.70 0.93; C 1.05 3.09 0.07; C -3.24 -0.80 -0.54; Si 1.67 -2.25 -2.04; H -3.14 -0.27 -1.50; H 0.42 -2.74 2.15; Si 3.38 -0.17 -0.95; H -1.60 -1.84 -2.61; N 3.38 -1.11 0.47; N -3.03 2.03 0.42; H 0.18 3.68 0.40; H 1.16 1.62 -3.20; N 0.56 -0.70 3.68; H -2.59 2.51 1.21; N 3.50 1.42 -0.48; Si -3.71 0.48 0.78; H -1.86 -3.41 -0.38; C -3.07 -0.12 2.43"}}, "cell 4": {"energy_above_the_free_gas_eV": {"r²SCAN+rVV10": -0.3, "rev-vdW-DF2": -0.28, "PBE0-D3(BJ)": -0.19, "r²SCAN": -0.08}, "r²SCAN+rVV10": {"zero-point_energy_above_the_free_gas's_eV": 0.03, "gas's_wavenumbers_per_cm": [60, 70, 100, 120, 200, 1910], "gas's_bonds_Å": [1.171], "nearest_contacts_Å": "N···H 2.24, O···H 2.58, O···H 2.58, O···H 2.60, O···H 2.66, O···H 2.66", "gas's_Bader_charge": -0.09, "gas's_share_of_its_free_spin": 0.97, "from_its_centre_to_the_untouched_film's_nearest_atom_Å": 2.24, "film's_largest_move_Å": "H 0.47", "film's_strain_energy_eV": 0.04, "film's_bonds_changed": "none", "gas's_atoms_from_its_centre_Å": "N -0.42 -0.36 -0.30; O 0.36 0.31 0.26", "film's_atoms_within_4_Å_of_that_centre": "H 0.79 -1.69 -1.64; H -1.13 -0.57 2.27; H 0.25 2.88 -0.41; H 2.92 0.01 0.06; H 2.36 1.91 -0.05; H -1.45 1.44 -2.25; H 1.40 1.18 2.48; H -1.59 1.11 2.58; Si 0.46 -1.16 -3.00; C -1.35 0.15 3.06; C 0.99 0.69 -3.20; N 3.32 -0.68 -0.56; C 0.43 3.26 -1.43; H 1.90 -2.29 2.04; Si 1.73 2.22 -2.27; N 2.88 2.07 -0.91; H -3.49 -0.83 -0.86; H -3.40 1.25 -0.77; H -0.54 3.26 -1.92; C -1.48 -1.60 -3.31; H 1.98 3.19 1.29; H -3.23 -2.31 0.05"}}, "cell 5": {"energy_above_the_free_gas_eV": {"r²SCAN+rVV10": -0.41, "rev-vdW-DF2": -0.43, "PBE0-D3(BJ)": -0.31, "r²SCAN": -0.19}, "r²SCAN+rVV10": {"zero-point_energy_above_the_free_gas's_eV": 0.03, "gas's_wavenumbers_per_cm": [50, 60, 80, 110, 230, 1890], "gas's_bonds_Å": [1.173], "nearest_contacts_Å": "N···H 2.49, N···N 2.62, N···H 2.78, N···H 2.79, O···H 2.80, O···H 2.86", "gas's_Bader_charge": -0.1, "gas's_share_of_its_free_spin": 0.97, "from_its_centre_to_the_untouched_film's_nearest_atom_Å": 2.76, "film's_largest_move_Å": "H 0.09", "film's_strain_energy_eV": 0.01, "film's_bonds_changed": "none", "gas's_atoms_from_its_centre_Å": "N 0.16 -0.04 0.60; O -0.14 0.03 -0.53", "film's_atoms_within_4_Å_of_that_centre": "H -0.85 -2.61 0.41; N -1.48 1.46 1.99; H 2.03 0.86 1.98; H -1.23 2.53 -1.15; H -2.91 0.72 -0.57; H 2.41 2.15 -0.01; H 0.03 -2.16 2.41; Si -1.12 2.98 1.22; N -1.74 2.92 -0.36; H 1.85 -3.12 -0.83; H -2.42 -2.02 2.02; H 2.27 2.07 -2.28; C -3.82 0.84 0.04; H -3.03 -2.27 -1.02; H 0.31 -0.87 3.84; N 2.61 0.91 2.82; Si -3.33 1.19 1.80; H 3.80 -0.80 0.86; H -0.64 -3.16 -2.34; H 1.50 0.05 -3.69"}}}, "run_times": ["r²SCAN+rVV10 relaxation and vibrations of the free gas, in VASP (2 atoms): 623 s on 16 vCPUs (Intel Xeon).", "single points in r²SCAN+rVV10, then rev-vdW-DF2, then r²SCAN, then PBE0-D3(BJ), in VASP, 16 runs (2 to 142 atoms): 379 to 2,570 s each on 16 vCPUs (AMD EPYC, Intel Xeon).", "r²SCAN+rVV10 relaxation of the film alone, in VASP, 8 runs (140 atoms): 214 to 350 s each on 16 vCPUs (AMD EPYC, Intel Xeon).", "the search for sites and paths with the learned potential PET-MAD-S 1.6, 5 runs (142 atoms): 2,675 to 4,209 s each on 16 vCPUs (AMD EPYC, Intel Xeon).", "r²SCAN+rVV10 relaxation of the gas at a site, in VASP, 40 runs (142 atoms): 436 to 4,647 s each on 16 vCPUs (AMD EPYC, Intel Xeon).", "r²SCAN+rVV10 search for the saddle at a top, in VASP, 19 runs (142 atoms): 681 to 6,961 s each on 16 vCPUs (AMD EPYC, Intel Xeon).", "r²SCAN+rVV10 relaxations from both sides of the highest top, in VASP, 6 runs (142 atoms): 1,262 to 8,142 s each on 16 vCPUs (AMD EPYC, Intel Xeon).", "single points in r²SCAN+rVV10, in VASP, 10 runs (140 atoms): 207 to 417 s each on 16 vCPUs (AMD EPYC, Intel Xeon).", "r²SCAN+rVV10 vibrations of the gas in the held film, in VASP, 10 runs (142 atoms): 1,410 to 2,532 s each on 16 vCPUs (AMD EPYC, Intel Xeon)."]}